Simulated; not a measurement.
{"formula": "Ti2PS", "space_group": "R3m", "property": "orbital make-up of the electronic states", "method": {"name": "r²SCAN, with Löwdin's projections of the states", "program": "our DFT code", "known_error": "In our tests on 61 crystals, our DFT code and VASP agreed within 0.05 eV on a centre and 1 point on a share nine times in ten, but another choice of orbitals often changes a share by 10 to 60% of itself, and typically moves a centre by 0.1 eV, or by 0.3 for an early metal's d and 0.7 for a metal's p."}, "notes": ["Our DFT code projects the states on free atoms' orbitals, made orthogonal by Löwdin's method, and our own script averages over energy, so counts and shares are approximate.", "A shell's centre is the mean energy of the middle 80% of its filled states, over all its element's atoms, and its marks are the means around their 10% and 90% points. Its count includes its share of the bonds, so a formally empty shell has one too.", "Energies are from the Fermi level, and states are counted down to −17 eV. A shell may have gaps between its marks, so its centre is a mean and needn't be a level. Weight in a distant band can pull a mark far out, and the centre too.", "Densities of states are of both spins, and are converged to about 5%, except beside narrow peaks and in dips. Those at the Fermi level are averaged over about 0.1 eV, so beside a steep edge they take in its tail.", "The rest of the states lies in shells that aren't named, such as most elements' outer s, or in no orbital, as between the atoms. Most metals' empty p shells aren't projected on, so their neighbours' counts and shares take in part of that weight."], "values": {"filled_shells": {"Ti 3d": {"electrons_per_atom": 3.0, "centre_eV": -2.9, "lower_mark_eV": -7.4, "upper_mark_eV": -0.3}, "P 3p": {"electrons_per_atom": 3.8, "centre_eV": -4.46, "lower_mark_eV": -6.5, "upper_mark_eV": -3.0}, "S 3p": {"electrons_per_atom": 4.7, "centre_eV": -5.35, "lower_mark_eV": -7.0, "upper_mark_eV": -3.5}}, "states_at_the_fermi_level_per_eV_per_atom": 0.73, "mean_states_per_eV_per_atom_in_ranges_from_the_fermi_level": {"−1.5 to 0 eV": 0.43, "−0.3 to 0 eV": 0.58, "0 to 0.3 eV": 0.95, "0 to 1.5 eV": 1.12}, "shares_at_the_fermi_level_percent": {"Ti 3d": 88, "S 3p": 3, "P 3p": 3, "the rest": 6}, "states_at_the_fermi_level_per_eV_per_atom_of_its_element": {"Ti 3d": 1.28, "P 3p": 0.084, "S 3p": 0.085}}, "structure": {"cell": {"a": 3.441, "c": 18.063}, "sites": [["Ti", "3a", 0, 0, 0], ["Ti", "3a", 0, 0, 0.1803], ["P", "3a", 0, 0, 0.5902], ["S", "3a", 0, 0, 0.4212]], "relaxed_in": "r²SCAN", "starting_structure": "a calculated one from the Alexandria database"}, "ground_state": {"method": "r²SCAN", "program": "our DFT code", "energy_above_hull_meV_per_atom": 120, "magnetic_order": "none"}, "notes_on_the_results": {"notes": ["Within 1.5 eV of the Fermi level the density of states, per eV and atom and averaged over about 0.1 eV, is highest (1.52) at +1.20 eV. Within 1.5 eV of the Fermi level it is lowest (0.21) at −0.60 eV."]}, "run_times": {"this_property": ["Our DFT code, r²SCAN single point with density of states (4 atoms, 12×12×12 k-mesh, 22×22×22 k-mesh for the density of states): 23 s on 16 vCPUs (Intel Xeon)."]}}